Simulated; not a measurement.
{"what": "The passage of one Sr atom through monolayer h-BN with a 21.8° tilt boundary of pentagons and heptagons, with N–N bonds.", "series": ["Metals through monolayer h-BN with a 21.8° tilt boundary of pentagons and heptagons, with N–N bonds (the metal changes)", "Sr through openings in monolayer h-BN (the opening changes)"], "method": "Plane-wave PAW DFT in our DFT code, with a smooth cutoff about 510 eV, Gaussian smearing of 0.01 eV, a dipole correction and a search for lower electronic states at each minimum and top. Structures, and every value that names no other method, are from r²SCAN+rVV10 on Γ alone, at its own lattice constant. The values of HSE06+rVV10, rev-vdW-DF2, RPBE are single points at those structures, and not their own minima or saddles. HSE06's rVV10 has our DFT code's own fitted damping. RPBE has no dispersion. The periodic cell is neutral, with one guest, and the sheet free-standing, with no substrate, metal film or field. Energies are static, with no zero-point or thermal terms, and with collinear spin and no spin–orbit coupling.", "search": "The learned potential PET-MAD-S 1.6 proposed the structures: it dropped the atom on up to ten spots of each face (or of one, where they're alike) and put it at 16 random places in the sheet, all within 2.3 Å of the defect's middle, and relaxed 15 ways through, of which 1 had its minima relaxed in DFT. The minima and tops given here were then relaxed in r²SCAN+rVV10, with every atom free and the cell fixed, the tops by a climbing elastic band. The atom was also dropped into the widest channel in r²SCAN+rVV10 itself. The path is the lowest over all those hops, which may be joined through copies by symmetry. Hops that looked far lower than the highest weren't climbed. No path was tried on which the atom stays behind in place of one of the sheet's, so a lower route may exist.", "lab_check": "The barriers are unchecked, as we found no measured one for a metal's passage through a known opening. Against related measurements, mostly on supported sheets or bulk crystals, r²SCAN+rVV10 missed two of our marks. Taking a top under the free atom's energy plus 0.3 eV as passable, it gave 4 of 5 reported outcomes (3 of them inferred with DFT's help), but not the only one that was blocked, Au at bilayer silica. For K on graphene it gave a binding 46% (0.46 eV) stronger, and a height just over 7% lower, than those on graphite, against marks of 25% and 7%. It met our marks on 6 bond lengths in graphene's holes (1.2% off on average; 4 are EXAFS fits of N-doped carbon powders) and on adatoms' sites and magnetism (5 of 6 right, but not Co's site).", "known_errors": "The search can miss a lower path or minimum. A second one, with other random starts and twice the effort, moved 5 of 58 random cases' barriers by over 0.1 eV: one down by 0.4 eV (53%), and four up by 8 to 14%. Another learned potential led DFT to a barrier over 0.1 eV lower in 2 of 27 (by 4 to 5%), and to such a deeper minimum in 1 of 28 (by 7% of its binding). Cells about twice as large moved 10 barriers by 0.05 eV on average (1.5% of their mean, but 45% of the smallest), and their binding energies by up to 7%, though the cases that depend most on the k-mesh weren't among them. In 4 cases VASP, on the same structures, differed by up to 0.02 eV in the barrier (at most 8%) and up to 0.13 eV in the binding energy (29% of that one).", "definitions": "A minimum counts if the guest has pulled none of the sheet's atoms from its place and lies within 3.1 Å of the defect's axis, or else only where no other was found. A landing is the lowest such one that an atom dropped from that side relaxed into, which can lie within the sheet, or at which the proposed paths stopped at over 0.5 Å from the middle on that side, if the way from there has the same top. A barrier is the path's top over that landing, so it leaves out the energy to get away again afterwards. The binding energy is the free atom's and the empty sheet's, less that of the deepest minimum that counts, which needn't lie on the path. A height is over the sheet's middle plane, as that lies about the atom. The solid metal is fcc Sr.", "empty_sheet": {"cell": "B48N48", "unstrained_lattice_constant_A": 2.499, "faces_are_alike": false, "widest_straight_channel_radius_to_the_nuclei_A": 1.58, "buckling_A": 2.12, "cell_moment_muB": {"r²SCAN+rVV10": 0.0, "HSE06+rVV10": 0.0, "rev-vdW-DF2": 0.0, "RPBE": 0.0}, "highest_filled_and_lowest_empty_level_from_the_upper_vacuum_eV": {"r²SCAN+rVV10": [-5.38, -2.06], "HSE06+rVV10": [-5.95, -1.81]}, "about": "The cell holds two opposed boundaries, 9.7 Å apart, and its sides were relaxed before the guest came. The second has the other element's like bonds, and the levels can be its."}, "free_atom_moment_muB": {"r²SCAN+rVV10": 0.0, "HSE06+rVV10": 0.0, "rev-vdW-DF2": 0.0, "RPBE": 0.0}, "energies": {"barrier_from_above_eV": {"r²SCAN+rVV10": 4.59, "HSE06+rVV10": 4.7, "rev-vdW-DF2": 4.38, "RPBE": 4.06}, "barrier_from_below_eV": {"r²SCAN+rVV10": 5.33, "HSE06+rVV10": 5.41, "rev-vdW-DF2": 5.19, "RPBE": 5.11}, "binding_energy_eV": {"r²SCAN+rVV10": 2.07, "HSE06+rVV10": 1.54, "rev-vdW-DF2": 1.73, "RPBE": 1.57}, "top_over_the_free_atom_eV": {"r²SCAN+rVV10": 3.25, "HSE06+rVV10": 3.87, "rev-vdW-DF2": 3.46, "RPBE": 3.54}, "deepest_minimum_over_the_solid_metal_eV": {"r²SCAN+rVV10": -0.1}, "top_over_the_solid_metal_eV": {"r²SCAN+rVV10": 5.23}, "deepest_minimum_over_an_adatom_on_the_perfect_sheet_eV": {"r²SCAN+rVV10": -1.85, "HSE06+rVV10": -1.31, "rev-vdW-DF2": -1.51, "RPBE": -1.7}, "top_over_an_adatom_on_the_perfect_sheet_eV": {"r²SCAN+rVV10": 3.48, "HSE06+rVV10": 4.1, "rev-vdW-DF2": 3.68, "RPBE": 3.41}}, "agreement": {"barrier_from_above": "The 4 functionals span 0.64 eV (14% of r²SCAN+rVV10's value), and agree on the sign.", "binding_energy": "The 4 functionals span 0.53 eV (26% of r²SCAN+rVV10's value), and agree on the sign.", "top_over_the_free_atom": "The 4 functionals span 0.62 eV (19% of r²SCAN+rVV10's value), and agree on the sign."}, "rates": {"about": "log₁₀ of the passages a second of an atom at the upper landing, by Arrhenius's law with an assumed, and not calculated, attempt frequency of 10¹³ per second. It leaves out getting away on the far side, and the atom's leaving by easier ways.", "at_100_C": {"r²SCAN+rVV10": -49.0, "HSE06+rVV10": -50.5, "rev-vdW-DF2": -46.2, "RPBE": -41.8, "spread_in_decades": 8.6}, "at_400_C": {"r²SCAN+rVV10": -21.4, "HSE06+rVV10": -22.2, "rev-vdW-DF2": -19.8, "RPBE": -17.4, "spread_in_decades": 4.8}}, "landing_from_above": {"height_A": 2.09, "nearest_neighbours_A": {"N": [2.25, 2.72, 2.79], "B": [2.6, 2.73, 2.97]}, "guest_hirshfeld_moment_muB": 0.0, "guest_bader_charge_e": 1.55, "sheet_bonds_opened": ["N–N from 1.43 to 2.70 Å"], "largest_move_of_a_sheet_atom_A": 1.51, "cell_moment_muB": {"r²SCAN+rVV10": 0.0, "HSE06+rVV10": 0.0, "rev-vdW-DF2": 0.0, "RPBE": 0.0}, "highest_filled_and_lowest_empty_level_from_the_upper_vacuum_eV": {"r²SCAN+rVV10": [-4.02, -1.69], "HSE06+rVV10": [-4.65, -1.99]}}, "landing_from_below": {"height_A": -2.2, "nearest_neighbours_A": {"N": [2.26, 2.26], "B": [2.87, 2.94, 2.94]}, "guest_hirshfeld_moment_muB": 0.0, "guest_bader_charge_e": 1.53, "sheet_bonds_opened": ["N–N from 1.43 to 2.60 Å"], "largest_move_of_a_sheet_atom_A": 1.19, "cell_moment_muB": {"r²SCAN+rVV10": 0.0, "HSE06+rVV10": 0.0, "rev-vdW-DF2": 0.0, "RPBE": 0.0}, "highest_filled_and_lowest_empty_level_from_the_upper_vacuum_eV": {"r²SCAN+rVV10": [-4.86, -2.31], "HSE06+rVV10": [-5.47, -2.64]}}, "top_of_the_path": {"height_A": -0.14, "nearest_neighbours_A": {"N": [2.2, 2.23, 2.56, 2.69], "B": [2.54, 2.65, 2.65, 2.84, 2.98]}, "guest_hirshfeld_moment_muB": 0.0, "guest_bader_charge_e": 1.52, "sheet_bonds_opened": ["N–N from 1.43 to 3.46 Å", "B–N from 1.45 to 4.11 Å"], "largest_move_of_a_sheet_atom_A": 2.58, "cell_moment_muB": {"r²SCAN+rVV10": 0.0, "HSE06+rVV10": 0.0, "rev-vdW-DF2": 0.0, "RPBE": 0.0}, "highest_filled_and_lowest_empty_level_from_the_upper_vacuum_eV": {"r²SCAN+rVV10": [-5.32, -3.01], "HSE06+rVV10": [-5.91, -2.84]}, "energy_of_bending_the_sheet_alone_eV": 9.93}, "path": {"about": "From above to below, in r²SCAN+rVV10. Energies count from the landing from above, and the images' include the smearing's entropy.", "steps": [{"minimum_eV": 0.0, "height_A": 2.09, "nearest_neighbours_A": {"N": [2.25, 2.72, 2.79], "B": [2.6, 2.73, 2.97]}}, {"hop": "climbed", "top_eV": 4.59, "images_height_A": [2.09, 2.15, 2.07, 1.56, -0.14, -1.39, -1.88, -2.15, -2.2], "images_eV": [0.0, 0.04, 0.88, 2.07, 4.59, 2.68, 1.26, -0.57, -0.74], "images_cell_moment_muB": [0, 0, 0, 0, 0, 0, 0, 0, 0]}, {"minimum_eV": -0.74, "height_A": -2.2, "nearest_neighbours_A": {"N": [2.26, 2.26], "B": [2.87, 2.94, 2.94]}}], "crosses_this_far_from_the_axis_A": 1.1}, "structures": {"about": "Cartesian positions in Å, from r²SCAN+rVV10, of the guest and of 24 of the sheet's atoms about its way.", "cell": [[13.253, 0.0, 0.0], [0.0, 19.338, 0.0], [0.0, 0.0, 14.0]], "empty": ["N -3.33 2.40 -0.68", "B -2.83 1.11 -0.91", "N -1.46 0.71 -0.86", "N 0.97 1.36 -0.62", "B -0.44 1.68 -0.63", "N -0.94 3.06 -0.43", "B -2.35 3.40 -0.40", "B 1.88 2.52 -0.53", "B 3.79 -1.11 -0.91", "B -2.35 -3.40 -0.40", "N -0.94 -3.06 -0.43", "N 2.93 0.00 -1.04", "B 3.79 1.11 -0.91", "B -0.01 -4.13 -0.19", "N -1.46 -0.71 -0.86", "B -0.44 -1.68 -0.63", "N 0.97 -1.36 -0.62", "B 1.54 0.00 -0.78", "N 1.41 -3.86 -0.24", "B 1.88 -2.52 -0.53", "N 3.30 -2.40 -0.68", "N -3.33 -2.40 -0.68", "B -2.83 -1.11 -0.91", "N -3.70 0.00 -1.04"], "landing_from_above": ["Sr -1.38 -1.44 1.14", "N -3.30 2.31 0.04", "B -2.72 1.01 0.11", "N -1.42 0.76 0.65", "N 0.92 1.34 -0.26", "B -0.48 1.68 0.14", "N -0.93 3.08 0.03", "B -2.35 3.38 0.10", "B 1.85 2.50 -0.20", "B 3.77 -1.07 -0.92", "B -2.38 -3.46 -0.95", "N -0.95 -3.15 -0.93", "N 2.90 0.03 -0.88", "B 3.78 1.11 -0.66", "B -0.02 -4.20 -0.63", "N -1.45 -0.79 -1.56", "B -0.49 -1.74 -1.29", "N 0.90 -1.38 -0.82", "B 1.47 0.02 -0.67", "N 1.39 -3.89 -0.62", "B 1.85 -2.52 -0.79", "N 3.28 -2.38 -0.86", "N -3.33 -2.39 -1.07", "B -2.76 -1.05 -1.18", "N -3.55 -0.07 -0.41"], "landing_from_below": ["Sr -0.22 -0.02 -3.26", "N -3.31 2.34 -0.65", "B -2.79 1.21 -1.38", "N -1.47 1.29 -1.91", "N 0.91 1.40 -0.96", "B -0.54 1.89 -1.06", "N -0.95 3.08 -0.32", "B -2.37 3.37 -0.28", "B 1.85 2.53 -0.68", "B 3.79 -1.11 -0.95", "B -2.37 -3.36 -0.22", "N -0.95 -3.08 -0.26", "N 2.91 0.00 -1.08", "B 3.79 1.11 -0.97", "B -0.01 -4.12 -0.01", "N -1.46 -1.31 -1.88", "B -0.53 -1.90 -1.02", "N 0.91 -1.40 -0.93", "B 1.49 0.00 -0.95", "N 1.40 -3.85 -0.22", "B 1.85 -2.53 -0.63", "N 3.29 -2.40 -0.74", "N -3.31 -2.34 -0.60", "B -2.79 -1.22 -1.36", "N -3.61 -0.01 -1.40"], "top_of_the_path": ["Sr -0.63 -0.92 -1.33", "N -3.27 2.36 -0.64", "B -2.74 1.18 -1.32", "N -1.36 1.14 -1.57", "N 0.99 1.40 -0.52", "B -0.44 1.87 -0.80", "N -0.90 3.14 -0.27", "B -2.32 3.40 -0.28", "B 1.91 2.55 -0.37", "B 3.85 -1.06 -0.92", "B -2.51 -3.55 -0.71", "N -1.16 -3.55 -1.44", "N 3.02 0.07 -1.01", "B 3.87 1.16 -0.84", "B -0.03 -4.29 -0.70", "N -2.33 -1.87 -3.00", "B -1.66 -2.90 -2.54", "N 1.21 -1.26 -0.11", "B 1.69 0.05 -0.49", "N 1.34 -3.84 -0.52", "B 1.92 -2.43 -0.46", "N 3.35 -2.36 -0.74", "N -3.38 -2.41 -0.87", "B -3.19 -1.37 -1.90", "N -3.65 -0.02 -1.53"]}, "run_times": ["relaxation with r²SCAN+rVV10 in our DFT code (2 atoms): 4 s on 8 vCPUs (AMD EPYC).", "starting structures, relaxed by the learned potential PET-MAD-S 1.6 (96 atoms): 104 s on 4 vCPUs (AMD EPYC).", "relaxation with r²SCAN+rVV10 in our DFT code (96 atoms): 42 s on 16 vCPUs (AMD EPYC).", "r²SCAN+rVV10 relaxations in our DFT code, with searches for lower electronic states, 12 runs (96 to 97 atoms): 32 to 558 s each on 16 vCPUs (AMD EPYC, AMD EPYC 9755, Intel Xeon).", "a search for resting places and paths, by the learned potential PET-MAD-S 1.6 (97 atoms): 1,816 s on 8 vCPUs (AMD EPYC).", "r²SCAN+rVV10 climbing elastic band in our DFT code, with a search for lower electronic states at its top (97 atoms): 594 s on 16 vCPUs (Intel Xeon).", "single points in our DFT code, with searches for lower electronic states, by r²SCAN+rVV10, rev-vdW-DF2, RPBE, 5 runs (1 to 97 atoms): 68 to 161 s each on 16 vCPUs (AMD EPYC, Intel Xeon).", "HSE06+rVV10 single point in our DFT code, started from r²SCAN+rVV10's, with searches for lower electronic states, 3 runs (97 atoms): 21 to 31 s each on one H100.", "single points in our DFT code, with searches for lower electronic states, by r²SCAN+rVV10 (96 atoms): 88 s on 16 vCPUs (Intel Xeon).", "HSE06+rVV10 single point in our DFT code, started from r²SCAN+rVV10's, with searches for lower electronic states, 2 runs (1 to 96 atoms): 14 to 18 s each on one H200.", "r²SCAN+rVV10 relaxation of the solid metal in our DFT code (1 atoms): 63 s on 8 vCPUs (AMD EPYC)."]}